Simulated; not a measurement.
{"material": "V₃Ir on 3C-SiC(001)", "family": "contacts to silicon carbide", "design": {"semiconductor": "3C-SiC", "face": "(001)", "contact": "V3Ir"}, "name": "V₃Ir on 3C-SiC(001)", "semiconductor": "3C-SiC", "semiconductor_face": "(001)", "contact": "V3Ir", "contact_structure": "relaxed from COD 1523683", "contact_space_group": "Pm-3n", "spin": "none, so any magnetic order is left out", "terminating_element": null, "segregated_element": null, "method": "Periodic cells of alternating semiconductor and contact, each with two interfaces and its own orientation of the contact, which takes the strain. The learned potential PET-MAD chose each cell's endings and arrangement. Our DFT code then relaxed all but the semiconductor's middle in r²SCAN (PAW, 480 eV). A barrier joins r²SCAN's Fermi level to the bulk's HSE06 band edges through the electrostatic potential in that middle, with spin–orbit coupling in the valence edge. It and the interface energy are means of the cell's two interfaces. The interface energy is against the bulk semiconductor and the strained contact, whose strain energy is the learned potential's, at the chemical potentials given, which are in the middle of any range that is left free, and against the pure element for any added atoms. That with no reservoir has each cell at the potentials that favour it least, of those that the two crystals allow. A relaxation has settled once its forces are under 0.12 eV/Å and the next step promises under 0.03 eV, or once they are under 0.35 eV/Å and two steps have gained under 0.03 eV.", "check_against_measurements": {"summary": "This method failed its comparison with measurements on such contacts. Against 8 published barriers of cleanly laid or reacted contacts on bare 6H-SiC, it was 0.39 eV off (root mean square), and 0.18 eV too high on average. Seven more, on oxygen-covered 3C-SiC, were 0.71 eV too low. Over all 15, the difference between two contacts was 0.51 eV off, which is worse than the 0.41 eV of predicting none, and had the right sign in only 12 of 23 pairs that differ by 0.2 eV or more. Most compounds, and interface energies, are unchecked. The calculated gaps are 0.11 to 0.14 eV under the measured ones in Hara's thesis (Kyoto University). So these values are this method's, and aren't known to be a real contact's.", "properties": {}}, "notes": ["with one cell, the barrier is that of the arrangement found, and another search could give a different one", "every interface is clean and at 0 K; the search lets the outer 3 to 4 Å of each crystal mix, which for a reactive metal can take up most or all of the contact, as that may be only 11 Å thick", "the search is short and can miss the lowest arrangement, and the barriers have no image lowering or band bending", "the k-mesh is shifted to leave out the zone's centre, so states at a band's very edge aren't sampled; a negative barrier means that the Fermi level lies in the band, and its size is rough", "VASP supplied the band edges' small steps from the k-mesh to the true extrema, and the spin–orbit shift"], "electron_barrier_eV": 0.35, "hole_barrier_eV": 1.87, "hse06_band_gap_eV": 2.22, "interface_energy_J_per_m2": 2.19, "interface_energy_with_no_reservoir_J_per_m2": 2.49, "values_are": "means over the cells", "cells_without_a_result": 0, "barrier_standard_error_eV": 0.27, "barrier_standard_error_is": "from the 0.27 eV by which such a contact's cells usually scatter", "chemical_potentials_against_the_elements_eV": {"Si": -0.36, "C": -0.36, "V": -0.38, "Ir": -1.13}, "cells": [{"contact_face": "(100)", "contact_strains_percent": [2.4, 2.4], "area_angstrom2": 47.4, "formula": "C51Ir14Si54V44", "electron_barrier_eV": 0.35, "hole_barrier_eV": 1.87, "interface_energy_J_per_m2": 2.19, "k_mesh": [4, 4, 1], "largest_force_eV_per_angstrom": 0.053, "relaxation_settled": true, "thickest_mixed_layer_angstrom": 0.3, "contact_atoms": 58, "contact_atoms_over_3.6_angstrom_from_the_semiconductors": 41, "structure_from_the_learned_potential": {"lattice_angstrom": [[3.079, 6.157, 0.0], [-6.157, 3.079, 0.0], [-1.889, 1.359, 40.155]], "species": ["Ir", "V", "V", "V", "Ir", "V", "V", "V", "Ir", "V", "V", "V", "V", "Ir", "C", "V", "Si", "Si", "Si", "Si", "Si", "C", "C", "C", "C", "C", "Si", "Si", "Si", "Si", "Si", "C", "C", "C", "C", "C", "Si", "Si", "Si", "Si", "Si", "C", "C", "C", "C", "C", "Si", "Si", "Si", "Si", "Si", "C", "C", "C", "C", "C", "Si", "Si", "Si", "Si", "Si", "C", "C", "C", "C", "C", "Si", "Si", "Si", "Si", "Si", "C", "C", "C", "C", "C", "Si", "Si", "Si", "Si", "Si", "C", "C", "C", "C", "C", "Si", "Si", "Si", "Si", "Si", "C", "C", "C", "C", "C", "Si", "Si", "Si", "Si", "Si", "C", "C", "C", "C", "C", "Si", "Si", "Si", "Si", "Si", "C", "C", "C", "C", "C", "Si", "Si", "Si", "Si", "V", "V", "V", "Ir", "V", "V", "V", "V", "Ir", "V", "V", "Ir", "Ir", "V", "V", "V", "V", "V", "V", "V", "V", "Ir", "Ir", "V", "V", "V", "V", "Ir", "Ir", "V", "V", "V", "V", "V", "V", "V", "V", "Ir", "Ir", "V", "V", "V", "V"], "cartesian_positions_angstrom": [[-0.124, 5.953, -14.842], [-2.061, 4.04, -14.821], [-1.28, 1.692, -14.798], [2.591, 5.541, -14.788], [-4.745, 4.391, -14.79], [-2.82, 6.347, -14.768], [0.652, 3.594, -13.616], [-4.075, 2.078, -13.418], [-1.809, 2.874, -12.608], [1.106, 6.231, -12.604], [-1.164, 5.562, -12.544], [-3.521, 4.87, -12.515], [0.264, 1.01, -12.447], [-3.22, 7.495, -12.23], [-0.038, 7.483, -11.52], [0.293, 3.261, -11.256], [-1.583, 7.673, -10.462], [-1.515, 1.486, -10.418], [-1.896, 4.635, -10.373], [-4.421, 4.553, -10.282], [1.791, 4.743, -10.254], [-1.518, 3.065, -9.323], [-1.57, 6.173, -9.278], [1.504, 3.108, -9.26], [-4.616, 3.013, -9.257], [1.574, 6.21, -9.192], [-0.023, 6.157, -8.189], [-3.069, 3.049, -8.185], [-3.08, 6.175, -8.174], [-0.015, 3.097, -8.164], [-6.126, 3.092, -8.134], [-3.081, 4.612, -7.107], [-0.011, 4.627, -7.09], [0.003, 7.688, -7.085], [0.01, 1.56, -7.076], [-3.082, 7.701, -7.069], [-1.546, 4.62, -5.995], [-4.61, 4.623, -5.99], [-1.539, 1.539, -5.988], [1.533, 4.622, -5.987], [-1.537, 7.696, -5.985], [-4.617, 3.082, -4.903], [1.541, 3.082, -4.902], [1.538, 6.159, -4.901], [-1.541, 3.081, -4.905], [-1.54, 6.155, -4.902], [0.0, 6.157, -3.81], [-3.079, 3.079, -3.81], [-3.079, 6.157, -3.81], [0.0, 0.0, -3.81], [0.0, 3.079, -3.81], [-3.079, 1.539, -2.721], [-3.079, 4.618, -2.721], [-3.079, 7.696, -2.721], [0.0, 1.539, -2.721], [0.0, 4.618, -2.721], [1.539, 4.618, -1.633], [-1.539, 1.539, -1.633], [-1.539, 4.618, -1.633], [-1.539, 7.696, -1.633], [-4.618, 4.618, -1.633], [1.539, 6.157, -0.544], [-1.539, 3.079, -0.544], [-1.539, 6.157, -0.544], [-4.618, 3.079, -0.544], [1.539, 3.079, -0.544], [-3.079, 6.157, 0.544], [0.0, 0.0, 0.544], [0.0, 3.079, 0.544], [0.0, 6.157, 0.544], [-3.079, 3.079, 0.544], [-3.079, 7.696, 1.633], [0.0, 1.539, 1.633], [0.0, 4.618, 1.633], [-3.079, 1.539, 1.633], [-3.079, 4.618, 1.633], [-1.539, 4.618, 2.721], [-1.539, 7.696, 2.721], [-4.618, 4.618, 2.721], [1.539, 4.618, 2.721], [-1.539, 1.539, 2.721], [-1.539, 6.157, 3.81], [-4.618, 3.079, 3.81], [1.539, 3.079, 3.81], [1.539, 6.157, 3.81], [-1.539, 3.079, 3.81], [0.0, 3.079, 4.897], [0.002, 6.155, 4.896], [-3.078, 3.078, 4.899], [-3.079, 6.156, 4.896], [0.0, -0.003, 4.898], [0.001, 1.54, 5.987], [-3.08, 7.691, 5.991], [0.003, 7.693, 5.992], [0.004, 4.618, 5.992], [-3.08, 4.619, 5.993], [-1.54, 7.685, 7.068], [-1.535, 4.622, 7.072], [-1.533, 1.528, 7.074], [-4.624, 4.628, 7.076], [1.542, 4.608, 7.088], [-4.627, 3.074, 8.147], [-1.526, 3.078, 8.157], [-1.542, 6.157, 8.177], [1.55, 6.151, 8.176], [1.532, 3.072, 8.198], [-3.076, 3.094, 9.175], [-6.136, 3.068, 9.254], [0.002, 6.12, 9.263], [-3.072, 6.146, 9.285], [-0.028, 3.091, 9.3], [0.008, 7.682, 10.306], [0.011, 1.5, 10.358], [-0.04, 4.62, 10.364], [-3.1, 7.716, 10.387], [-3.055, 4.635, 10.392], [-1.558, 7.267, 11.409], [-4.617, 5.074, 11.453], [-1.517, 1.447, 11.463], [1.442, 4.491, 11.474], [-3.18, 3.111, 11.682], [-1.277, 4.804, 12.069], [-5.802, 3.159, 12.372], [1.067, 5.738, 13.502], [0.692, 3.069, 13.652], [-3.131, 6.854, 13.696], [-1.612, 2.317, 13.712], [-0.87, 7.61, 13.733], [-3.586, 4.254, 13.769], [-1.225, 4.957, 14.727], [-5.873, 3.42, 14.783], [-0.469, 2.679, 16.005], [-2.025, 7.286, 16.009], [0.683, 6.899, 15.97], [-3.96, 5.402, 16.013], [1.428, 4.615, 15.929], [-3.163, 3.056, 15.994], [-1.243, 4.994, 17.131], [-5.875, 3.448, 17.14], [0.68, 3.073, 18.327], [-0.852, 7.684, 18.338], [1.063, 5.756, 18.319], [-3.558, 4.216, 18.333], [-3.182, 6.917, 18.331], [-1.636, 2.292, 18.335], [-1.25, 4.992, 19.494], [-5.864, 3.452, 19.507], [-0.478, 2.683, 20.671], [-2.017, 7.301, 20.67], [0.677, 6.918, 20.673], [-3.945, 5.382, 20.671], [1.444, 4.607, 20.67], [-3.171, 3.064, 20.674], [-1.246, 4.992, 21.84], [-5.863, 3.457, 21.863], [0.679, 3.074, 23.017], [-0.845, 7.69, 23.009], [1.066, 5.76, 23.02], [-3.552, 4.222, 23.01], [-3.181, 6.917, 23.003], [-1.633, 2.298, 23.017], [-1.242, 4.997, 24.2], [-5.872, 3.454, 24.224]]}, "structure_relaxed_in_r2scan": {"lattice_angstrom": [[3.079, 6.157, 0.0], [-6.157, 3.079, 0.0], [-1.863, 1.38, 40.125]], "species": ["Ir", "V", "V", "V", "Ir", "V", "V", "V", "Ir", "V", "V", "V", "V", "Ir", "C", "V", "Si", "Si", "Si", "Si", "Si", "C", "C", "C", "C", "C", "Si", "Si", "Si", "Si", "Si", "C", "C", "C", "C", "C", "Si", "Si", "Si", "Si", "Si", "C", "C", "C", "C", "C", "Si", "Si", "Si", "Si", "Si", "C", "C", "C", "C", "C", "Si", "Si", "Si", "Si", "Si", "C", "C", "C", "C", "C", "Si", "Si", "Si", "Si", "Si", "C", "C", "C", "C", "C", "Si", "Si", "Si", "Si", "Si", "C", "C", "C", "C", "C", "Si", "Si", "Si", "Si", "Si", "C", "C", "C", "C", "C", "Si", "Si", "Si", "Si", "Si", "C", "C", "C", "C", "C", "Si", "Si", "Si", "Si", "Si", "C", "C", "C", "C", "C", "Si", "Si", "Si", "Si", "V", "V", "V", "Ir", "V", "V", "V", "V", "Ir", "V", "V", "Ir", "Ir", "V", "V", "V", "V", "V", "V", "V", "V", "Ir", "Ir", "V", "V", "V", "V", "Ir", "Ir", "V", "V", "V", "V", "V", "V", "V", "V", "Ir", "Ir", "V", "V", "V", "V"], "cartesian_positions_angstrom": [[-0.12, 5.921, -14.819], [-2.074, 4.03, -14.818], [-1.285, 1.673, -14.791], [2.567, 5.54, -14.755], [-4.759, 4.378, -14.746], [-2.825, 6.303, -14.758], [0.598, 3.561, -13.576], [-4.086, 2.073, -13.344], [-1.815, 2.845, -12.619], [1.069, 6.193, -12.56], [-1.195, 5.5, -12.558], [-3.497, 4.813, -12.508], [0.211, 0.984, -12.422], [-3.239, 7.444, -12.313], [-0.025, 7.502, -11.507], [0.268, 3.222, -11.182], [-1.594, 7.665, -10.469], [-1.532, 1.481, -10.414], [-1.862, 4.652, -10.367], [-4.416, 4.542, -10.28], [1.774, 4.756, -10.298], [-1.52, 3.068, -9.307], [-1.56, 6.175, -9.257], [1.511, 3.108, -9.268], [-4.614, 3.011, -9.248], [1.573, 6.203, -9.185], [-0.017, 6.153, -8.181], [-3.069, 3.042, -8.18], [-3.078, 6.178, -8.177], [-0.008, 3.092, -8.159], [-6.13, 3.091, -8.134], [-3.081, 4.612, -7.105], [-0.008, 4.622, -7.08], [0.007, 7.686, -7.074], [0.013, 1.554, -7.069], [-3.084, 7.699, -7.063], [-1.546, 4.619, -5.996], [-4.609, 4.622, -5.989], [-1.536, 1.536, -5.986], [1.535, 4.621, -5.986], [-1.538, 7.695, -5.986], [-4.616, 3.08, -4.9], [1.542, 3.08, -4.898], [1.539, 6.157, -4.896], [-1.541, 3.08, -4.902], [-1.54, 6.155, -4.9], [0.0, 6.157, -3.81], [-3.079, 3.079, -3.81], [-3.079, 6.157, -3.81], [0.0, 0.0, -3.81], [0.0, 3.079, -3.81], [-3.079, 1.539, -2.721], [-3.079, 4.618, -2.721], [-3.079, 7.696, -2.721], [0.0, 1.539, -2.721], [0.0, 4.618, -2.721], [1.539, 4.618, -1.633], [-1.539, 1.539, -1.633], [-1.539, 4.618, -1.633], [-1.539, 7.696, -1.633], [-4.618, 4.618, -1.633], [1.539, 6.157, -0.544], [-1.539, 3.079, -0.544], [-1.539, 6.157, -0.544], [-4.618, 3.079, -0.544], [1.539, 3.079, -0.544], [-3.079, 6.157, 0.544], [0.0, 0.0, 0.544], [0.0, 3.079, 0.544], [0.0, 6.157, 0.544], [-3.079, 3.079, 0.544], [-3.079, 7.696, 1.633], [0.0, 1.539, 1.633], [0.0, 4.618, 1.633], [-3.079, 1.539, 1.633], [-3.079, 4.618, 1.633], [-1.539, 4.618, 2.721], [-1.539, 7.696, 2.721], [-4.618, 4.618, 2.721], [1.539, 4.618, 2.721], [-1.539, 1.539, 2.721], [-1.539, 6.157, 3.81], [-4.618, 3.079, 3.81], [1.539, 3.079, 3.81], [1.539, 6.157, 3.81], [-1.539, 3.079, 3.81], [-0.001, 3.082, 4.899], [0.002, 6.158, 4.898], [-3.079, 3.08, 4.901], [-3.08, 6.158, 4.899], [-0.0, -0.0, 4.901], [-0.002, 1.544, 5.986], [-3.082, 7.694, 5.989], [0.0, 7.695, 5.987], [0.001, 4.621, 5.991], [-3.08, 4.621, 5.992], [-1.541, 7.69, 7.072], [-1.536, 4.63, 7.077], [-1.538, 1.534, 7.077], [-4.626, 4.631, 7.079], [1.539, 4.613, 7.089], [-4.627, 3.077, 8.148], [-1.534, 3.084, 8.156], [-1.541, 6.167, 8.179], [1.544, 6.157, 8.169], [1.529, 3.076, 8.192], [-3.08, 3.104, 9.177], [-6.149, 3.073, 9.253], [0.006, 6.123, 9.274], [-3.075, 6.153, 9.286], [-0.032, 3.102, 9.302], [0.012, 7.708, 10.301], [-0.004, 1.506, 10.352], [-0.018, 4.626, 10.352], [-3.104, 7.72, 10.392], [-3.081, 4.631, 10.376], [-1.558, 7.248, 11.404], [-4.625, 5.063, 11.436], [-1.516, 1.492, 11.476], [1.428, 4.478, 11.477], [-3.209, 3.106, 11.693], [-1.316, 4.777, 12.099], [-5.856, 3.153, 12.337], [1.07, 5.714, 13.522], [0.74, 3.026, 13.625], [-3.128, 6.845, 13.738], [-1.602, 2.276, 13.731], [-0.82, 7.569, 13.689], [-3.594, 4.239, 13.754], [-1.229, 4.94, 14.712], [-5.847, 3.412, 14.765], [-0.469, 2.682, 15.991], [-2.014, 7.284, 15.998], [0.69, 6.89, 15.95], [-3.961, 5.404, 16.017], [1.435, 4.596, 15.94], [-3.163, 3.05, 15.983], [-1.234, 4.98, 17.112], [-5.856, 3.444, 17.14], [0.686, 3.063, 18.319], [-0.84, 7.672, 18.321], [1.071, 5.747, 18.31], [-3.544, 4.207, 18.332], [-3.177, 6.901, 18.321], [-1.646, 2.283, 18.322], [-1.232, 4.988, 19.49], [-5.854, 3.448, 19.503], [-0.474, 2.672, 20.669], [-2.008, 7.299, 20.661], [0.686, 6.919, 20.668], [-3.939, 5.384, 20.664], [1.459, 4.59, 20.666], [-3.158, 3.045, 20.665], [-1.244, 4.988, 21.827], [-5.85, 3.45, 21.86], [0.693, 3.058, 23.01], [-0.837, 7.691, 23.004], [1.079, 5.752, 23.009], [-3.554, 4.218, 23.001], [-3.175, 6.916, 23.0], [-1.624, 2.288, 23.024], [-1.229, 4.983, 24.181], [-5.873, 3.43, 24.249]]}}], "notes_on_the_results": {"notes": ["the search could add or remove atoms at the chemical potentials given, as if from a reservoir, and the interface energy includes what that gained; had the two crystals been their only source, with pure elements left over, the same cells would give 2.49 J/m², or less if those elements reacted in turn"]}, "run_times": ["structure search with the learned potential PET-MAD (163 atoms): 1,242 s on 16 vCPUs (AMD EPYC).", "r²SCAN relaxation in our DFT code (163 atoms): 180 s on 16 vCPUs (AMD EPYC).", "r²SCAN single point in our DFT code (163 atoms): 698 s on 16 vCPUs (AMD EPYC)."]}